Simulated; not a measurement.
{"fragment": "CHCHCC", "formula": "C4H2", "face": "PtSi(011)", "about": "Part of a network of reactions for the thermal atomic layer deposition of PtSi on itself. The slab was cut from the crystal at rev-vdW-DF2's lattice (a = 5.657, b = 3.626, c = 5.967 Å), and is 8.2 Å thick, with its lowest 50% of atoms held and Si outermost. In rev-vdW-DF2 it had the lowest surface energy of 37 endings of 9 low-index faces that aren't polar, each in its smallest cell, at chemical potentials midway between those of the film's equilibria with its two neighbouring solids. In rev-vdW-DF2's tests of this slab with Cl, CO and an adatom, a finer k-mesh than the energies' moved an energy of adsorption by up to 0.02 eV (1.4%), and more held layers by 0.11 eV (9.7%), where the percentages are of those energies' mean size.", "method": "Plane-wave PAW DFT. rev-vdW-DF2 made the structures and vibrations, from starts that learned potentials proposed, and r²SCAN+rVV10, optB88-vdW and RPBE are single points on those structures. optB88-vdW is close kin to rev-vdW-DF2, so their agreement shows little, and RPBE has no dispersion, so it binds large fragments too weakly. A star marks what is adsorbed. Each fragment is alone in its cell on a clean face, where a film that grows is crowded and rough. Energies are electronic, with no zero-point energy unless they say so. The slab is Pt48Si48, with its lowest 48 atoms held, in a cell of 1.58 nm² by 25 Å, with a dipole correction. Its k-mesh is 2×2 shifted for structures and 2×2 shifted for energies, which are extrapolated from a Gaussian smearing of 0.2 eV. Each energy had a search for lower electronic states. rev-vdW-DF2's also tested for a magnet, and the other methods have spin only where it found one. Free molecules and solids were relaxed in rev-vdW-DF2 too, in cells and meshes of their own, and each method has one cutoff for them and the slab. Atoms count as bonded within 1.22 times the sum of their covalent radii plus 0.1 Å, and hollows of different stacking aren't told apart. Wavenumbers are with the slab held still, so by the reduced mass the stretch of a bond to one of its atoms is too low, by up to about half where that atom is much the lighter.", "search": "The learned potential PET-MAD relaxed 112 starts, which were made by docking it at random sites. It then tried 64 changes to the lowest. Another learned potential relaxed 144 more starts. DFT relaxed 2 of the proposed structures.", "known_errors": ["Against 9 binding energies of H, O and small molecules on Ru, Rh and Ir, derived from measurements, the mean absolute error was 0.33 eV (29% of the mean size) in rev-vdW-DF2, 0.49 (43%) in r²SCAN+rVV10, 0.33 (29%) in optB88-vdW and 0.29 (25%) in RPBE. In rev-vdW-DF2, all of them were too strong. RPBE's error is mostly that of NH₃ and two alkanes, which it binds too weakly or not at all. In rev-vdW-DF2, 7 differences between them of over 0.2 eV (0.61 on average) were 25% off, and 100% had the right sign. So rev-vdW-DF2 missed our pass mark (0.2 eV and 25%, with differences under 50% off and 85% right in sign). Trends between faces are barely tested. No measured case had a halogen, a precursor or a large ligand, or was on Mo or a compound.", "A random 75 early fragments were searched again, about three times as hard and from another seed. In rev-vdW-DF2 that found a state over 0.1 eV lower (3% of a mean formation energy) in 6 of them, by at most 0.8 eV. The larger ones among them had had about 50 to 65 starts on PET-MAD, where later ones have 112."], "formation_energy_eV": {"reaction": "4 CH4(g) → CHCHCC* + 7 H2(g)", "rev-vdW-DF2": 5.73, "r²SCAN+rVV10": 6.12, "optB88-vdW": 5.59, "RPBE": 6.53, "range": "0.94 eV, 16% of their mean size (0.53 eV without RPBE)", "signs": "agree"}, "in_rev-vdW-DF2": {"bonded": "C to 1 Si (×2)", "bonds_to_the_slab_Å": {"C1–Si(s)": [1.8], "C5–Si(s)": [1.87]}, "own_bonds_Å": {"C1–C2": 1.24, "C2–C3": 1.4, "C3–H4": 1.09, "C3–C5": 1.37, "C5–H6": 1.1}, "bader_charge_e": -1.47, "bader_charges_e": {"C1": -0.62, "C2": -0.32, "C3": 0.07, "H4": 0.06, "C5": -0.71, "H6": 0.05}, "work_function_eV": {"clean": 5.07, "with_it": 4.87}, "largest_move_of_a_slab_atom_Å": 0.07, "poses_and_their_eV_above_it_on_the_structures_mesh": [["C to 1 Si (×2)", 0.0], ["C to 1 Pt and 1 Si; C to 1 Si", 0.17]], "structure_Å": "C1 0.00 0.00 1.66; C2 -0.81 -0.64 2.35; C3 -1.87 -1.45 2.78; H4 -2.08 -1.55 3.85; C5 -2.63 -2.09 1.85; H6 -3.47 -2.70 2.21; Si(s) 0.13 0.45 -0.07; Si(s) -2.35 -2.11 0.00"}, "run_times": ["a search for a fragment's poses with the learned potential PET-MAD (102 atoms): 571 s on 16 vCPUs (Intel Xeon).", "relaxations with a learned potential, and not DFT (102 atoms): 18 s on one shared H100.", "rev-vdW-DF2 relaxation of a slab, 3 runs (96 to 102 atoms): 43 to 244 s each on 16 vCPUs (AMD EPYC, Intel Xeon).", "rev-vdW-DF2 single point on a slab, with a search for lower electronic states, 3 runs (96 to 102 atoms): 25 to 377 s each on 16 vCPUs (AMD EPYC).", "r²SCAN+rVV10 single point on a slab, with a search for lower electronic states, 2 runs (96 to 102 atoms): 137 to 406 s each on 16 vCPUs (AMD EPYC, Intel Xeon).", "optB88-vdW single point on a slab, with a search for lower electronic states, 2 runs (96 to 102 atoms): 42 to 50 s each on 16 vCPUs (AMD EPYC).", "RPBE single point on a slab, with a search for lower electronic states, 2 runs (96 to 102 atoms): 25 to 75 s each on 16 vCPUs (AMD EPYC, Intel Xeon).", "rev-vdW-DF2 force constants of an adsorbate by finite differences in the DFT code (102 atoms): 1,636 s on 16 vCPUs (AMD EPYC)."]}